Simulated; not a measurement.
{"property": "XPS core-level shifts at a defect", "host": "zinc-blende GaAs", "formula": "GaAs", "space_group": "F-43m", "defect": "C on a site of As next to Te on a site of As", "symbol": "C_As–Te_As(0)", "charge": 0, "series": ["Core-level shifts of C in zinc-blende GaAs", "Core-level shifts of Te in zinc-blende GaAs", "Core-level shifts of the host's atoms around a guest on a site of As next to Te on a site of As in zinc-blende GaAs"], "method": "Every value is calculated by DFT, and not measured, in the plane-wave PAW program VASP 6.6.1. The cell has 216 sites, on a lattice from r²SCAN in our DFT code, with one mean-value k-point, a cutoff of 410 eV, a finer grid for the density than usual and the PAW files As_GW, C, Ga_GW and Te_GW. The Ga that gets a hole has Ga_d_GW instead, whose d shell is in the valence, both with the hole and without, but not in the relaxation or the table of atoms. The start is the lowest state of this charge in an earlier search of many sites, shapes and spins, in r²SCAN and HSE06. Its relaxation is in the meta-GGA r²SCAN, as a closed shell. That state's bonds, charges and core levels are used to choose at most three atoms, within 5.5 Å of the defect. On that structure, r²SCAN, the screened hybrid HSE06 and the GGA PBEsol give each one's binding energy as the difference of two total energies (ΔSCF), without and with a whole core hole. Its electron leaves the cell, the valence electrons relax, and the atoms and the other core electrons are held. The hole has no spin, and there is no spin–orbit coupling. Such an energy holds a constant of the PAW file, so only its shift is given, from a reference in the same supercell. Our own code aligns each cell with the perfect one by its far atoms' core levels, and takes out the potential of a charged defect's images, as Kumagai and Oba's point charges (Phys. Rev. B 89, 195205) in the crystal's calculated static permittivity. Bader charges are from critic2, with the smooth valence density summed in the whole density's basins, so they can differ from all-electron ones. The warm-ups start from neutral atoms' density, which in a charged cell draws a harmless warning from VASP's mixer (BRMIX).", "definitions": "A positive shift is to a higher binding energy. It's that between two peaks of one sample, with one Fermi level, in the limit of few defects. A defect that moves the Fermi level also moves all the peaks together, which isn't counted. A charged defect's own potential is counted, with no screening by free carriers or by a nearby defect of the other sign. The initial-state part is from the Kohn–Sham core level in the ground state, and the screening part is the rest, which is negative where the electrons screen the hole better than at the reference. The final state is the one that an SCF with a closed shell reached, and there are no satellites, widths or intensities. Few atoms lie beside a dilute defect, so a shift doesn't show that its peak could be seen. A small v is a vacancy.", "lab_check": "This method missed its lab check, whose mark was a mean miss of 25%. On 36 shifts of a host's atom with one or two known bonds changed, r²SCAN's mean miss was 0.63 eV, or 56% of the measured shifts' mean size (59% in HSE06 and 52% in PBEsol). Of the 34 that were measured at 0.3 eV or more, it gave 33 the right sign and 1 almost no shift, but it gave the smaller shift of Si–H in silicon the wrong sign. All are lines of O, C, Si, Ge or As, so no metal's line was checked, and none was measured at a lone defect in a bulk crystal. They are of the same bond at a surface, at an interface or in a film, where its strain, screening and charge differ. Our shift was too large in 13 of the 14 where our defect was charged (mostly O–H), and too small in 15 of the 22 where it was neutral. On 6 shifts between two forms of a guest, mostly in heavily doped or implanted samples, r²SCAN's mean miss was 2.55 eV (89%), with every sign right. Most of that miss is from two shifts in SiO₂ between forms of opposite charge, which it made about 2.5 times too large.", "known_error": "In our tests in r²SCAN, a cell about twice as large moved 35 shifts at 16 charged defects by a mean 0.02 eV (1.5% of their mean size) and at most 0.08, and 12 shifts at 6 neutral ones by a mean 0.04 eV (6%) and at most 0.15, at a deep defect in silicon. A cutoff of 600 eV with harder PAW files for the light elements moved 20 shifts by a mean 0.01 eV (0.7%). Like atoms' core levels in the perfect cells differ by up to 0.04 eV, and mostly by under 0.01, so a shift of under 0.1 eV means little. Searching 61 defects again, with three times the random moves, found a lower state at 7 of their 183 stable charges (4%).", "notes": ["With one k-point, atoms that should be alike beside a deep defect in silicon can differ in their places and shifts, and the most shifted of them is the one given. This host's narrow gap probably gives it the same error."], "lines": [{"line": "C 1s", "atom": "C1", "which": "the defect's own C", "neighbours_in_r²SCAN": "4 Ga at 2.02 to 2.05 Å", "Bader_charge_in_r²SCAN_e": -1.24, "against": "the line of C_As(-1) in the same crystal", "shift_eV": {"r²SCAN": 0.28, "HSE06": 0.28, "PBEsol": 0.26}, "agreement_between_methods": "The three methods agree on the sign. They span 0.02 eV, or 7% of their mean size.", "parts_in_r²SCAN_eV": {"initial_state": 0.28, "screening": 0.0}, "alignment_and_images_included_in_r²SCAN_eV": 0.21, "reference_sites_in_r²SCAN": [{"neighbours": "4 Ga at 2.05 Å", "Bader_charge_e": -1.24}], "shift_in_r²SCAN_in_a_cell_of_440_sites_eV": 0.27}, {"line": "Te 3d", "atom": "Te2", "which": "the defect's own Te", "neighbours_in_r²SCAN": "4 Ga at 2.67 to 2.76 Å", "Bader_charge_in_r²SCAN_e": -0.5, "against": "the line of Te_As(+1) in the same crystal", "shift_eV": {"r²SCAN": -0.31, "HSE06": -0.32, "PBEsol": -0.29}, "agreement_between_methods": "The three methods agree on the sign. They span 0.03 eV, or 10% of their mean size.", "parts_in_r²SCAN_eV": {"initial_state": -0.31, "screening": 0.0}, "alignment_and_images_included_in_r²SCAN_eV": -0.2, "reference_sites_in_r²SCAN": [{"neighbours": "4 Ga at 2.68 Å", "Bader_charge_e": -0.49}], "shift_in_r²SCAN_in_a_cell_of_440_sites_eV": -0.3}, {"line": "Ga 2p", "atom": "Ga3", "which": "the Ga whose bonds the defect changes most, or one of several such, which is on or near a site of its own, 2.0 Å from the nearest part of the defect", "neighbours_in_r²SCAN": "1 C at 2.02 Å, 2 As at 2.49 Å and 1 Te at 2.76 Å", "Bader_charge_in_r²SCAN_e": 0.81, "against": "the line of Ga in the perfect crystal", "shift_eV": {"r²SCAN": 0.14, "HSE06": 0.15, "PBEsol": 0.12}, "agreement_between_methods": "The three methods agree on the sign. They span 0.03 eV, or 22% of their mean size.", "parts_in_r²SCAN_eV": {"initial_state": 0.07, "screening": 0.07}, "alignment_and_images_included_in_r²SCAN_eV": 0.0, "reference_sites_in_r²SCAN": [{"neighbours": "4 As at 2.45 Å", "Bader_charge_e": 0.67}], "shift_in_r²SCAN_in_a_cell_of_440_sites_eV": 0.14}], "structure_in_r²SCAN": {"shape": "One C lies on a 4-fold site of As, with 4 Ga at 2.02 to 2.05 Å. One Te lies on a 4-fold site of As, with 4 Ga at 2.67 to 2.76 Å. Those two atoms are 3.99 Å apart.", "largest_force_eV_per_Å": 0.02, "triplet_above_the_closed_shell_at_this_structure_and_k_point_eV": 1.53, "nearest_and_most_shifted_atoms": {"columns": "atom, x, y and z (Å from the defect's middle), Bader charge (e), and initial-state shift (eV; As 3d, C 1s, Ga 2p and Te 3d) from its own site in the perfect crystal, or for one of the defect's own atoms from its reference. The initial-state shifts of Ga are rough here, with the d shell frozen, which has moved them by up to 0.6 eV, or more than their size", "rows": ["C1 -1.410 1.410 -0.007 -1.24 +0.28", "Te2 1.410 -1.410 0.007 -0.50 -0.31", "Ga3 -0.317 0.317 1.296 +0.81 +0.12", "Ga4 -2.579 0.204 -1.179 +0.82 -0.05", "Ga5 -0.204 2.579 -1.179 +0.82 -0.05", "Ga6 -2.597 2.597 1.175 +0.81 -0.14", "Ga7 -0.078 -2.978 -1.559 +0.64 +0.19", "Ga8 2.979 0.078 -1.559 +0.64 +0.19", "Ga9 2.981 -2.981 1.520 +0.65 +0.29", "As10 -4.153 4.153 -0.006 -0.67 -0.11", "As11 -1.394 4.144 2.753 -0.68 -0.11", "As12 -4.143 1.394 2.753 -0.68 -0.11", "As13 -4.137 1.362 -2.775 -0.68 -0.10", "As14 -1.362 4.137 -2.775 -0.68 -0.10", "As15 1.383 4.144 -0.027 -0.67 -0.08", "As16 -4.144 -1.383 -0.027 -0.67 -0.08", "As17 4.313 -4.313 -0.024 -0.66 +0.12", "Ga18 2.821 -0.036 4.204 +0.67 +0.12", "Ga19 0.036 -2.821 4.204 +0.67 +0.12"]}, "references": {"C_As(-1)": "One C lies on a 4-fold site of As, with 4 Ga at 2.05 Å.", "Te_As(+1)": "One Te lies on a 4-fold site of As, with 4 Ga at 2.68 Å."}, "primitive_cell_Å": ["2.8340 -2.8341 0.0000", "-2.8340 0.0000 -2.8340", "2.8340 2.8341 0.0000"], "supercell_matrix": [[3, 6, 3], [3, 0, 3], [3, 0, -3]], "nearest_image_Å": 17}, "run_times": ["r²SCAN relaxation in VASP, with core levels and a triplet's single point, 3 runs (216 atoms): 887 to 1,867 s each on 16 vCPUs (AMD EPYC).", "r²SCAN relaxation of the perfect cell in VASP, with core levels (216 atoms): 655 s on 16 vCPUs (AMD EPYC).", "r²SCAN single point in VASP, and its Bader charges in critic2, 4 runs (216 atoms): 630 to 976 s each on 16 vCPUs (AMD EPYC).", "r²SCAN single points without a core hole and with each, in VASP, from a semilocal warm-up, 6 runs (216 atoms): 730 to 1,879 s each on 16 vCPUs (AMD EPYC, Intel Xeon).", "HSE06 single point without a core hole, in VASP, from a semilocal warm-up, 6 runs (216 atoms): 1,531 to 2,547 s each on 16 vCPUs (AMD EPYC, Intel Xeon).", "HSE06 single point with a core hole, in VASP, from a semilocal warm-up, 7 runs (216 atoms): 1,613 to 2,938 s each on 16 vCPUs (AMD EPYC, Intel Xeon).", "PBEsol single points without a core hole and with each, in VASP, from a semilocal warm-up, 6 runs (216 atoms): 411 to 947 s each on 16 vCPUs (AMD EPYC).", "PBEsol single point without a core hole, in VASP, from a semilocal warm-up (216 atoms): 140 s on 16 vCPUs (Intel Xeon).", "r²SCAN relaxation in VASP, with core levels and a triplet's single point, 3 runs (440 atoms): 5,000 to 5,726 s each on 32 vCPUs (AMD EPYC, Intel Xeon).", "r²SCAN relaxation of the perfect cell in VASP, with core levels (440 atoms): 1,976 s on 32 vCPUs (AMD EPYC).", "r²SCAN single points without a core hole and with each, in VASP, from a semilocal warm-up, 6 runs (440 atoms): 3,343 to 9,344 s each on 32 vCPUs (AMD EPYC)."]}